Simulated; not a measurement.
{"formula": "YbPd2SiP", "space_group": "I4mm", "property": "plasma frequency and Fermi velocity", "method": {"name": "r²SCAN", "program": "The DFT code and BoltzTraP2 26.3.1", "known_error": "In our tests on 28 metals, its plasma frequencies missed the measured ones by 13% in the median and were mostly too high, most of all in the magnets Fe and FeSn, at 1.7 and 2.6 times the measured."}, "notes": ["BoltzTraP2 interpolated the bands from 264 irreducible k-points. The sums over the Fermi surface are at 300 K, without spin–orbit coupling. The plasma frequency is Drude's, unscreened. All electrons are taken to have one mean free path λ, which isn't calculated. Correlations that make electrons heavier are left out.", "The remaining notes are on the crystal's structure and ground state.", "r²SCAN binds trivalent Yb too weakly, by about 0.6 eV for each Yb atom beyond its usual error, and divalent YbCl₂ by 0.4, in our tests against measurement. It also puts Yb's filled 4f levels too high, which narrows the gap of a compound of divalent Yb or closes it."], "caution": "The crystal's structure or ground state is in some doubt; see the notes after the results.", "values": {"plasma_frequency_eV": 4.07, "rms_fermi_velocity_1e5_m_per_s": 4.15, "resistivity_times_mean_free_path_1e-16_ohm_m2": 12.8, "lowest_plasma_frequency_eV": 3.68, "highest_plasma_frequency_eV": 4.76, "resistivity_times_mean_free_path_along_best_axis_1e-16_ohm_m2": 9.47, "resistivity_times_mean_free_path_along_worst_axis_1e-16_ohm_m2": 15.6}, "structure": {"cell": {"a": 4.084, "c": 9.95}, "sites": [["Yb", "2a", 0, 0, 0], ["Pd", "4b", 0, 0.5, 0.2493], ["Si", "2a", 0, 0, 0.3811], ["P", "2a", 0, 0, 0.6043]], "relaxed_in": "r²SCAN", "starting_structure": "a calculated one from the Open Quantum Materials Database"}, "ground_state": {"method": "r²SCAN", "program": "dft", "energy_above_hull_meV_per_atom": 9, "magnetic_order": "none"}, "notes_on_the_results": {"notes": ["The plasma frequency is 3.68 eV in the ab plane and 4.76 along c, with a root mean square of 4.07. On their own k-mesh, these sums have 0.61 states per eV and atom at the Fermi level.", "The resistivity times λ is 15.6 × 10⁻¹⁶ Ω m² in the ab plane and 9.47 along c, with a harmonic mean of 12.8.", "The remaining notes are on the crystal's structure and ground state.", "Spin–orbit coupling takes the ground state's density of states at the Fermi level from 0.63 to 1.12 per eV per atom. So large a change may come from a sharp peak, and is then unreliable."]}, "run_times": {"this_property": ["r²SCAN single point with band energies, 3 runs (5 atoms, 512 k-points): from 14 s (bands at 89 k-points) to 41 s (bands at 320 k-points) on 4 vCPUs (Intel Xeon), summing to 77 s.", "BoltzTraP2, band interpolation and Boltzmann transport, 2 runs (5 atoms, 9 bands): 12 s (89 irreducible k-points) and 12 s (264 irreducible k-points) on 4 vCPUs (AMD EPYC).", "Together these used 6.7 vCPU-minutes."]}}